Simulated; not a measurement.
{"formula": "Cs2HgTl2Te2", "space_group": "C2/m", "property": "effective masses", "method": {"name": "r²SCAN+rVV10 without spin–orbit coupling or phonons, as the bare bands' conductivity masses, averaged over each edge's carriers at 300 K", "program": "The DFT code and BoltzTraP2 26.3.1", "known_error": "In our tests against HSE06 with spin–orbit coupling, r²SCAN's mean masses were 8% off for the electrons of 12 semiconductors and 13% off for the holes of nine, which were mostly too light."}, "notes": ["A carrier's mass is the harmonic mean over directions.", "The distance to the next band is the least at one k-point, among the states within 0.1 eV of the edge.", "Spin–orbit coupling on its heavy atoms can change the masses markedly.", "Coordinates of k are in the reciprocal axes of the conventional cell.", "The remaining notes are on the crystal's structure and ground state.", "Without spin–orbit coupling, a narrow gap in r²SCAN+rVV10 of a compound of Sb, Te, Hg or Tl can be too wide as well as too narrow."], "structure": {"cell": {"a": 16.149, "b": 4.673, "c": 8.637, "beta": 115.36}, "sites": [["Cs", "4i", 0.4185, 0, 0.6276], ["Hg", "2a", 0, 0, 0], ["Tl", "4i", 0.2196, 0, 0.1628], ["Te", "4i", 0.136, 0, 0.7602]], "relaxed_in": "r²SCAN+rVV10", "starting_structure": "a calculated one from the Alexandria database"}, "values": {"electron_mass_mₑ": 0.5, "electron_masses_by_direction_mₑ": {"at 5° from a": 0.39, "along b": 0.43, "at 5° from the normal to the ab plane": 0.87}, "electron_density_of_states_mass_mₑ": 0.82, "effective_density_of_conduction_states_at_300_K_per_cm3": 1.8e+19, "conduction_bottom_at": "zone-boundary point k = (0.5, 0.5, −0.5)", "distance_to_the_next_conduction_band_eV": 1.14, "hole_mass_mₑ": 0.47, "hole_masses_by_direction_mₑ": {"at 7° from a": 0.19, "along b": 1.2, "at 7° from the normal to the ab plane": 3.6}, "hole_density_of_states_mass_mₑ": 1.5, "effective_density_of_valence_states_at_300_K_per_cm3": 4.4e+19, "valence_top_at": "near k = (0, 0.11, 0.44)", "distance_to_the_next_valence_band_eV": 0.49}, "ground_state": {"method": "r²SCAN+rVV10", "program": "dft", "energy_above_hull_meV_per_atom": 100, "magnetic_order": "none"}, "run_times": {"this_property": ["r²SCAN+rVV10 single point with band energies, 6 runs (7 atoms, 96 k-points): from 7 s (bands at 279 k-points) to 21 s (bands at 260 k-points) on 16 vCPUs, summing to 74 s.", "r²SCAN+rVV10 single point with band energies (7 atoms, 96 k-points, bands at 1 k-point): 13 s on 4 vCPUs (Intel Xeon).", "BoltzTraP2, band interpolation and Boltzmann transport (7 atoms, 2 bands, 699 irreducible k-points): 28 s on 4 vCPUs (AMD EPYC).", "Together these used 22 vCPU-minutes."]}}